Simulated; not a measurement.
{"formula": "C10H9F2N3O", "space_group": "P-1", "property": "electric field gradients and quadrupole couplings", "method": {"name": "r²SCAN+rVV10", "program": "dft", "known_error": "In our tests on 74 crystals, 83 quadrupole couplings of various elements lay typically 10% from the measured ones, and within 25% four times in five, though small ones can be far off."}, "notes": ["The gradients are for atoms at rest. Vzz is the tensor's principal value of largest size. A coupling is the size of eQVzz/h, for the isotope's tabulated quadrupole moment Q (Stone, IAEA, INDC(NDS)-0833, 2021). A site's number counts its element's sites in the structure's order.", "Our tests had no ²H, and no ¹⁴N in a molecule. Where water or a CH₃, NH₃ or NH₄ group turns, a measured coupling is an average, and can be far smaller.", "The remaining notes are on the crystal's structure and ground state.", "In a crystal of molecules, the gap in r²SCAN+rVV10 was typically 35 to 45% narrower than by G₀W₀ in our tests."], "caution": "Some of these results are doubtful; see the notes after them.", "structure": {"cell": {"a": 7.029, "b": 7.838, "c": 8.67, "alpha": 87.42, "beta": 81.78, "gamma": 85.42}, "sites": [["C", "2i", 0.1471, 0.0083, 0.2656], ["C", "2i", 0.1807, 0.515, 0.682], ["C", "2i", 0.1849, 0.3996, 0.8078], ["C", "2i", 0.1998, 0.8252, 0.2953], ["C", "2i", 0.2555, 0.4611, 0.5326], ["C", "2i", 0.2607, 0.2314, 0.7871], ["C", "2i", 0.2981, 0.5483, 0.2498], ["C", "2i", 0.2978, 0.7379, 0.0163], ["C", "2i", 0.334, 0.2932, 0.5102], ["C", "2i", 0.3345, 0.1794, 0.6379], ["H", "2i", 0.0384, 0.0232, 0.187], ["H", "2i", 0.0886, 0.0674, 0.3753], ["H", "2i", 0.1206, 0.6453, 0.6978], ["H", "2i", 0.1273, 0.4403, 0.924], ["H", "2i", 0.2715, 0.075, 0.2111], ["H", "2i", 0.2625, 0.1428, 0.8864], ["H", "2i", 0.3668, 0.6233, 0.9597], ["H", "2i", 0.3938, 0.2537, 0.3945], ["H", "2i", 0.3933, 0.0484, 0.6197], ["O", "2i", 0.3501, 0.4152, 0.1828], ["N", "2i", 0.1893, 0.7491, 0.4317], ["N", "2i", 0.2514, 0.5794, 0.4059], ["N", "2i", 0.2674, 0.7105, 0.18], ["F", "2i", 0.1262, 0.7832, 0.9625], ["F", "2i", 0.4075, 0.8716, 0.977]], "relaxed_in": "r²SCAN+rVV10", "starting_structure": "a measured one from the Crystallography Open Database"}, "values": {"sites": {"C1": {"Vzz_1e21_V_per_m2": 1.45, "asymmetry": 0.3}, "C2": {"Vzz_1e21_V_per_m2": 2.46, "asymmetry": 0.34}, "C3": {"Vzz_1e21_V_per_m2": 2.99, "asymmetry": 0.15}, "C4": {"Vzz_1e21_V_per_m2": -2.71, "asymmetry": 0.03}, "C5": {"Vzz_1e21_V_per_m2": -3.19, "asymmetry": 0.26}, "C6": {"Vzz_1e21_V_per_m2": 2.81, "asymmetry": 0.07}, "C7": {"Vzz_1e21_V_per_m2": -1.6, "asymmetry": 0.6}, "C8": {"Vzz_1e21_V_per_m2": -5.15, "asymmetry": 0.41}, "C9": {"Vzz_1e21_V_per_m2": 2.49, "asymmetry": 0.39}, "C10": {"Vzz_1e21_V_per_m2": 2.94, "asymmetry": 0.18}, "H1": {"Vzz_1e21_V_per_m2": 2.78, "asymmetry": 0.04, "isotope": "2H", "quadrupole_coupling_size_MHz": 0.192, "highest_NQR_line_MHz": 0.146}, "H2": {"Vzz_1e21_V_per_m2": 2.76, "asymmetry": 0.04, "isotope": "2H", "quadrupole_coupling_size_MHz": 0.19, "highest_NQR_line_MHz": 0.145}, "H3": {"Vzz_1e21_V_per_m2": 2.9, "asymmetry": 0.06, "isotope": "2H", "quadrupole_coupling_size_MHz": 0.2, "highest_NQR_line_MHz": 0.153}, "H4": {"Vzz_1e21_V_per_m2": 2.91, "asymmetry": 0.05, "isotope": "2H", "quadrupole_coupling_size_MHz": 0.201, "highest_NQR_line_MHz": 0.153}, "H5": {"Vzz_1e21_V_per_m2": 2.73, "asymmetry": 0.02, "isotope": "2H", "quadrupole_coupling_size_MHz": 0.189, "highest_NQR_line_MHz": 0.143}, "H6": {"Vzz_1e21_V_per_m2": 2.9, "asymmetry": 0.06, "isotope": "2H", "quadrupole_coupling_size_MHz": 0.201, "highest_NQR_line_MHz": 0.154}, "H7": {"Vzz_1e21_V_per_m2": 2.48, "asymmetry": 0.02, "isotope": "2H", "quadrupole_coupling_size_MHz": 0.171, "highest_NQR_line_MHz": 0.129}, "H8": {"Vzz_1e21_V_per_m2": 2.88, "asymmetry": 0.07, "isotope": "2H", "quadrupole_coupling_size_MHz": 0.199, "highest_NQR_line_MHz": 0.153}, "H9": {"Vzz_1e21_V_per_m2": 2.89, "asymmetry": 0.06, "isotope": "2H", "quadrupole_coupling_size_MHz": 0.199, "highest_NQR_line_MHz": 0.153}, "O": {"Vzz_1e21_V_per_m2": -12.5, "asymmetry": 0.69, "isotope": "17O", "quadrupole_coupling_size_MHz": 7.72, "highest_NQR_line_MHz": 2.15}, "N1": {"Vzz_1e21_V_per_m2": 8.75, "asymmetry": 0.93, "Vzz_axis": "at 55° to its shortest bond (to C)", "isotope": "14N", "quadrupole_coupling_size_MHz": 4.32, "highest_NQR_line_MHz": 4.25}, "N2": {"Vzz_1e21_V_per_m2": -8.96, "asymmetry": 0.4, "Vzz_axis": "at 89° to its shortest bond (to C)", "isotope": "14N", "quadrupole_coupling_size_MHz": 4.43, "highest_NQR_line_MHz": 3.76}, "N3": {"Vzz_1e21_V_per_m2": -7.92, "asymmetry": 0.15, "Vzz_axis": "at 89° to its shortest bond (to C)", "isotope": "14N", "quadrupole_coupling_size_MHz": 3.91, "highest_NQR_line_MHz": 3.08}, "F1": {"Vzz_1e21_V_per_m2": 27.4, "asymmetry": 0.06}, "F2": {"Vzz_1e21_V_per_m2": 27.9, "asymmetry": 0.06}}}, "ground_state": {"method": "r²SCAN+rVV10", "program": "dft", "energy_above_hull_meV_per_atom": 288, "magnetic_order": "none"}, "notes_on_the_results": {"notes": ["By Löwdin's projections, N1's p orbital along the axis of Vzz holds 0.97 electrons, and the two across it 1.40 each on average; N2's p orbital along the axis of Vzz holds 1.54 electrons, and the two across it 1.13 each on average; N3's p orbital along the axis of Vzz holds 1.57 electrons, and the two across it 1.20 each on average. These counts move charge from anions to cations, so they compare only between sites with like neighbours, and to about 0.03 electron. In our tests such counts followed large changes of a gradient, but not always those of about 10%.", "Where the asymmetry is near 1, Vzz's sign and axis say little.", "The remaining notes are on the crystal's structure and ground state.", "Its volume ends 9% smaller than in the measured structure from which it began. The calculation leaves out thermal and zero-point expansion."]}, "run_times": {"this_property": ["r²SCAN+rVV10 single point with electric field gradients (50 atoms, 96 k-points): 32 s on 16 vCPUs (Intel Xeon).", "r²SCAN+rVV10 single point (50 atoms, 96 k-points): 49 s on 16 vCPUs (Intel Xeon).", "Together these used 22 vCPU-minutes."]}}